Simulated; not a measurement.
{"film": "amorphous In–Ga–Zn oxide (In:Ga:Zn = 1:4:1)", "defect": "an oxygen vacancy", "series": "Oxygen vacancies in amorphous In–Ga–Zn oxide (In:Ga:Zn = 1:4:1), from site to site", "method": "Plane-wave PAW DFT in our DFT code, at the one k-point (¼, ¼, ¼) and at the film's own fixed lattice. r²SCAN found the structures, with the middle of a smooth cutoff at 330 eV in the searches and then at 540 eV. HSE06, DD-PBE0 and HISS are single points at those structures, at 510 eV. DD-PBE0 has 1/ε∞ = 0.294 of exact exchange, by the film's calculated ε∞, and HISS is a double range-separated hybrid. An even number of electrons was relaxed without spin, and then tested for a lower magnetic state in r²SCAN, but in the hybrids only at saddles with a narrow gap. \"HSE06, relaxed\" is no single point, but has each structure converged again in HSE06. At each charge DFT relaxed starting structures about the site, and for a full shell that stayed there a learned potential proposed more. The lowest form at the site was taken, which needn't be the lowest in the cell. Where hops were searched, it then settled, step by step, into any lower minimum that it reaches with its electrons kept, either over less than 0.2 eV or, if that minimum is no hop away, by a way no higher than its lowest hop. Values are for the settled form unless they say otherwise. A vacancy lies at that O site of the perfect film which is left over when all O are matched to those by the least movement, so it can move while trapped electrons stay on some of the same metals. An ionised one often settles at another site, and its main level then includes that move. Annealing, which wasn't done, would let an ionised one find lower sites and the glass close up further about it, and so raise its levels. A formation energy has the Fermi level at the conduction edge, counts O from ½O₂ and H from ½H₂ at rest, and has Kumagai and Oba's correction for a charge's images. A level (q/q′) is the Fermi level at which those charges tie. Levels are counted from the same method's conduction edge in the perfect cell, with its atoms at rest, so a negative one is in the gap and a positive one in the band. That edge is at Γ, from a 2×2×2 mesh. Electrons that spread over more than a quarter of the atoms are the band's, and give no value. Atoms' shares and charges, lengths and harmonic wavenumbers are r²SCAN's. A free energy adds the ideal gas and three modes for each atom that comes or goes, and no other change in the film's vibrations or edges. To see whether the glass itself had relaxed, each full shell's form was undone, with any missing O put back in the best of up to 25 holes. A form one hop away wasn't, and may include such a gain. It's the end of one of the lowest few hops, and others may end lower. In, Ga and Zn count as bonded to O within 2.65, 2.35 and 2.5 Å, and to H within 2.45, 2.2 and 2.25. A bond to O is broken or made if it passes that by 0.15 Å on both sides. Coordinates are in Å from the O, the vacant site, the H or the middle of two H.", "film's_making": "The film is modelled by 8 cubic, periodic and stoichiometric cells of 174 atoms, with no surface and no hydrogen of their own. A learned potential cooled each from a melt, at 10 K/ps from 1,900 to 700 K, at no pressure. r²SCAN relaxed the cells to zero pressure, though a cube keeps a shear stress of about 1 GPa, and aged them: it put a vacancy (neutral, and +2) or a proton at each O, or a hydride beside each metal atom, relaxed, undid that and relaxed again, and kept any form that was over 0.04 eV lower with no O–O or metal–metal bond. A wider search can still find lower ones. A sputtered or ALD film isn't made so, and its structure may differ.", "known_errors": "At 34 sites r²SCAN's search was repeated with twice the effort and another seed. Of their 60 forms, 49 kept their energy within 0.05 eV. Seven came out lower, by up to 0.4 eV (about 30% of r²SCAN's gap), and four higher, by up to 0.75. Forms in five compositions were relaxed again in cells eight times as large, in r²SCAN at the lower cutoff and with no new search. Some bare vacancies then gave their electrons to the band, and fell by 0.4 to 1.5 eV (30% of r²SCAN's gap or more), so the small cell can hold forms that a film wouldn't. They were all three neutral ones whose filled level lay within 0.3 eV of the conduction edge, three of 13 from there to 0.7, and seven of nine at +1 within 0.6, but none of 13 deeper forms. With electrons kept at the defect, 39 levels moved by 0.05 eV (root mean square; 4% of that gap), and 81 formation energies by 0.06, but 20 others, in which more than five atoms move over 0.5 Å, by 0.18 (15%). At the same structures, 16 r²SCAN levels differed in VASP by 0.04 eV, and 40 formation energies by 0.07 (root mean squares; 3 and 5% of the gap). From each method's conduction edge, 29 levels lay on average 0.57 eV higher in r²SCAN than in the RPA with G₀W₀'s edge, and 0.40 higher in HSE06 (19 and 14% of G₀W₀'s gap). DD-PBE0's and HISS's differed from the RPA's by 2 and 5% of it (root mean squares), though their gaps are 17% wider. Where the ionised vacancy barely stays at its site, how far it settles depends on the search. ", "lab_check": "We found no measured thermodynamic level or formation energy of this defect in an amorphous film, so those and their trends with composition are unchecked. In crystalline ZnO, each method makes the vacancy deep, with no stable +1 charge, as is observed. Its filled level's depth there was 32% (1.0 eV) less than its absorption peak's energy in HSE06, which misses our bar of 0.8 eV, and 9 to 11% less in DD-PBE0 and HISS. With no bar set, 53 neutral vacancies' filled levels in amorphous InGaZnO₄ were compared with the mean optical depths of states in two sorts of transistor, which were put down to vacancies only by comparison with DFT. On average HSE06's were 17 and 31% too shallow, DD-PBE0's 36 and 13% too deep, and HISS's within 15%. HSE06's gap of amorphous InGaZnO₄ is 21% under measured ones, and DD-PBE0's and HISS's are 8 to 9% over.", "cell": {"atoms": "In12 Ga48 Zn12 O102", "side_Å": 12.87, "film's_density_g/cm³": 5.53}, "site": "cell 4, site 149 (InGa2Zn), an O that was chosen at random, apart from its cell's others", "that_O_in_the_perfect_film": {"its_metals_(and_how_many_O_each_has)": "Ga at 1.84 Å (4 O), Zn at 1.97 Å (5 O), Ga at 2.04 Å (6 O), In at 2.23 Å (6 O)", "Bader_charge_e": -1.31, "electron's_potential_energy_over_the_mean_at_O_eV": -0.03, "atoms_within_3.5_Å_xyz": "O 0.00 0.00 0.00; Ga -1.17 -1.11 0.87; Zn 0.80 1.37 1.17; Ga -0.38 1.21 -1.60; In 1.17 -1.55 -1.10; O 1.25 0.28 -2.27; O 0.73 2.46 -0.62; O -0.09 -2.67 0.42; O -2.65 -0.93 -0.18; O -2.06 1.75 -0.86; O 2.74 -1.02 0.26; O -1.56 -0.02 -2.64; O -1.73 -0.85 2.57; O -0.44 1.92 2.57; O 1.34 -1.39 2.71; O -0.53 -2.58 -2.21; O 2.53 1.25 2.04"}, "cell's_gap_eV": {"r²SCAN": 1.89, "HSE06": 3.02, "DD-PBE0": 4.16, "HISS": 3.99, "HSE06, relaxed": 3.07}, "calculated_static_permittivity_in_the_correction": 11.9, "charges": [{"charge": "+2", "starting_structures": "30, of which 1 went to another place or bonding", "film's_change": {"furthest_move": "O by 1.48 Å", "move_over_0.5_Å": "5 O, 2 Zn and 1 Ga", "bonds_broken": "1 In–O, 4 Ga–O and 4 Zn–O", "bonds_made": "2 Ga–O and 2 Zn–O"}, "atoms_within_3.5_Å_xyz": "Ga -1.24 -0.96 1.13; O -0.70 0.73 1.76; Zn 0.90 1.58 1.27; O 1.09 0.28 -2.04; In 1.22 -1.63 -1.17; O -0.09 -2.33 0.43; Ga -0.43 1.43 -1.88; O 0.63 2.41 -0.60; O -2.52 -0.86 -0.17; O 2.65 -0.96 0.28; O -2.04 1.80 -0.99; O -1.61 0.07 -2.79; O 1.35 -1.43 2.80; O -0.53 -2.56 -2.21", "formation_energy_eV": {"r²SCAN": 4.31, "HSE06": 4.53, "DD-PBE0": 5.55, "HISS": 5.51, "HSE06, relaxed": 4.57}, "of_which_the_images'_correction_in_r²SCAN_eV": 0.38, "a_lower_form_one_hop_away": {"hop": "the vacancy moves", "barrier_in_r²SCAN_eV": 0.83, "formation_energy_eV": {"r²SCAN": 4.11, "HSE06": 4.44, "DD-PBE0": 5.46, "HISS": 5.51, "HSE06, relaxed": 4.5}}}, {"charge": "+1", "starting_structures": "3, of which 2 gave electrons to the conduction band", "trapped_electrons": {"of_the_highest_filled_level": "Ga with 3 O has 29% (and gains 0.51 e), Zn with 4 O has 15% (and gains 0.17 e)", "closest_of_those_metals": "Ga–Zn at 2.95 Å, against 3.18 in the perfect film"}, "film's_change": {"furthest_move": "Ga by 0.29 Å"}, "trapped_electrons'_Kohn–Sham_level_eV": {"r²SCAN": -1.24, "HSE06": -1.91, "DD-PBE0": -2.95, "HISS": -2.58, "HSE06, relaxed": -1.87}, "formation_energy_eV": {"r²SCAN": 4.7, "HSE06": 4.78, "DD-PBE0": 5.35, "HISS": 5.54, "HSE06, relaxed": 4.8}, "of_which_the_images'_correction_in_r²SCAN_eV": 0.13}, {"charge": "0", "starting_structures": "32, of which 6 gave electrons to the conduction band", "trapped_electrons": {"of_the_highest_filled_level": "Ga with 3 O has 25% (and gains 0.80 e), Zn with 3 O has 19% (and gains 0.36 e)", "closest_of_those_metals": "Ga–Zn at 2.47 Å, against 3.18 in the perfect film"}, "film's_change": {"furthest_move": "Ga by 0.42 Å"}, "atoms_within_3.5_Å_xyz": "Ga -0.94 -0.76 0.87; Zn 0.60 1.15 1.13; Ga -0.41 1.40 -1.78; In 1.23 -1.61 -1.15; O 1.15 0.28 -2.15; O 0.68 2.41 -0.57; O 0.02 -2.56 0.40; O -2.48 -0.90 -0.21; O -2.03 1.78 -0.88; O 2.73 -1.02 0.26; O -1.55 0.05 -2.72; O -1.76 -0.83 2.55; O -0.46 1.95 2.59; O 2.40 1.25 1.97; O 1.37 -1.42 2.76; O -0.53 -2.56 -2.21; Ga -3.07 0.31 -1.62", "trapped_electrons'_Kohn–Sham_level_eV": {"r²SCAN": -1.05, "HSE06": -1.7, "DD-PBE0": -2.7, "HISS": -2.27, "HSE06, relaxed": -1.81}, "formation_energy_eV": {"r²SCAN": 4.01, "HSE06": 3.8, "DD-PBE0": 3.89, "HISS": 4.18, "HSE06, relaxed": 3.77}}], "level_(+2/0)_from_the_conduction_edge_eV": {"r²SCAN": -0.15, "HSE06": -0.37, "DD-PBE0": -0.83, "HISS": -0.66, "HSE06, relaxed": -0.4}, "that_level_with_the_lower_forms_one_hop_away_eV": {"r²SCAN": -0.05, "HSE06": -0.32, "DD-PBE0": -0.79, "HISS": -0.66, "HSE06, relaxed": -0.37}, "stable_charge_at_the_conduction_edge,_before_any_hop": {"r²SCAN": "0", "HSE06": "0", "DD-PBE0": "0", "HISS": "0", "HSE06, relaxed": "0"}, "those_methods_agree_on_it": true, "levels_with_every_charge_at_the_chosen_site_eV": {"(+2/+1)": {"r²SCAN": 0.4, "HSE06": 0.25, "DD-PBE0": -0.21, "HISS": 0.03, "HSE06, relaxed": 0.24}, "(+1/0)": {"r²SCAN": -0.7, "HSE06": -0.99, "DD-PBE0": -1.46, "HISS": -1.35, "HSE06, relaxed": -1.03}}, "correlation_energy_U_there,_the_second_electron's_level_less_the_first's_eV": {"r²SCAN": -1.09, "HSE06": -1.24, "DD-PBE0": -1.25, "HISS": -1.39, "HSE06, relaxed": -1.27}, "notes": ["At charge +2, the film doesn't go back once the defect is undone, but in r²SCAN stays 0.70 eV over where it began."], "note_on_the_runs": "A run of rough relaxations has up to four, with the time of all and the steps of the longest.", "run_times": ["rough r²SCAN relaxations of a search, in our DFT code, 35 runs (173 to 174 atoms): 79 to 2,485 s each on 4 vCPUs (AMD EPYC, Intel Xeon).", "relaxations with a learned potential, and not DFT, 2 runs (173 atoms): 4 to 5 s each on one shared H100.", "r²SCAN relaxation and single point, in our DFT code, 4 runs (173 to 174 atoms): 170 to 535 s each on 8 vCPUs (AMD EPYC, Intel Xeon).", "single points in HSE06, DD-PBE0, HISS, with the search for lower states, in our DFT code, 3 runs (173 atoms): 45 to 124 s each on one H100.", "HSE06 relaxation and single point, in our DFT code, 3 runs (173 atoms): 26 to 51 s each on one H100.", "the molecule O₂ in each method, in our DFT code (2 atoms): 68 s on one H200.", "r²SCAN force constants by finite differences, in our DFT code (174 atoms): 193 s on 8 vCPUs (AMD EPYC).", "rough r²SCAN relaxations of a search, in our DFT code (174 atoms): 8 s on one H200.", "r²SCAN relaxation and single point, in our DFT code (174 atoms): 13 s on one H200.", "single points in HSE06, DD-PBE0, HISS, with the search for lower states, in our DFT code (174 atoms): 36 s on one H200.", "HSE06 relaxation and single point, in our DFT code (174 atoms): 19 s on one H200.", "single points in r²SCAN, HSE06, DD-PBE0, HISS, with the search for lower states, in our DFT code (174 atoms): 114 s on one H200.", "single points in HSE06, with the search for lower states, in our DFT code (174 atoms): 37 s on one H200."]}